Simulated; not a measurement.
{"formula": "Cd3BeS4", "space_group": "I-42m", "property": "Seebeck coefficient against doping and temperature", "of": {"carriers": "holes"}, "method": {"name": "Boltzmann equation at a constant relaxation time, on r²SCAN's bands with spin–orbit coupling", "program": "The DFT code and BoltzTraP2 26.3.1", "known_error": "In our only tests with gaps over 1 eV in r²SCAN, on three oxides and TiCoSb, whose gaps reach 2.2 eV, it fell short of all 14 measured coefficients, typically by a third."}, "notes": ["BoltzTraP2 interpolated the bands from 156 k-points that symmetry leaves distinct, and misses further points near the edges by about 1 meV.", "Each mass is that of one parabolic band with as many holes and the same conductivity or Seebeck coefficient.", "The values without an axis are for grains of all orientations side by side.", "While one sign of carrier conducts, the coefficient depends on how the relaxation time changes with energy, and not on its length. The second set of values has scattering in proportion to the density of states, which in doped crystals missed measurements by more, nearly always falling short, and sometimes had the wrong sign.", "Doping only moves the Fermi level in the static crystal's bands, which is crude at 10²¹ per cm³. Phonon drag and polarons are left out, and whether the crystal can be so doped or so heated isn't calculated.", "The remaining notes are on the crystal's structure and ground state.", "The gap in r²SCAN is typically 20 to 30% too narrow, by our tests."], "caution": "Some of these results are doubtful; see the notes after them.", "values": {"net_doping_per_cm3": [1e+18, 1e+19, 1e+20, 1e+21], "seebeck_coefficient_microvolt_per_K": {"300 K": [564, 369, 198, 85], "600 K": [701, 504, 312, 148], "900 K": [767, 569, 373, 190]}, "seebeck_coefficient_with_scattering_by_density_of_states_microvolt_per_K": {"300 K": [442, 253, 104, 43], "600 K": [586, 389, 206, 77], "900 K": [666, 468, 275, 114]}, "seebeck_coefficient_by_axis_microvolt_per_K": {"a": {"300 K": [559, 365, 193, 85], "600 K": [698, 500, 309, 150], "900 K": [767, 569, 373, 191]}, "c": {"300 K": [572, 377, 208, 84], "600 K": [707, 509, 316, 146], "900 K": [768, 569, 373, 187]}}, "conductivity_over_relaxation_time_1e18_per_ohm_m_s": {"300 K": [0.029, 0.28, 2.7, 25], "600 K": [0.026, 0.26, 2.5, 24], "900 K": [0.023, 0.23, 2.3, 21]}, "conductivity_over_relaxation_time_by_axis_1e18_per_ohm_m_s": {"a": {"300 K": [0.028, 0.28, 2.7, 23], "600 K": [0.024, 0.24, 2.4, 22], "900 K": [0.022, 0.22, 2.2, 20]}, "c": {"300 K": [0.029, 0.29, 2.9, 29], "600 K": [0.028, 0.28, 2.8, 27], "900 K": [0.026, 0.26, 2.5, 24]}}, "fermi_level_below_the_valence_band_top_eV": {"300 K": [-0.09, -0.03, 0.04, 0.17], "600 K": [-0.26, -0.14, -0.02, 0.15], "900 K": [-0.46, -0.28, -0.1, 0.11]}, "conductivity_mass_in_electron_masses": {"300 K": [0.98, 0.99, 1.0, 1.1], "600 K": [1.1, 1.1, 1.1, 1.2], "900 K": [1.2, 1.2, 1.2, 1.3]}, "seebeck_mass_in_electron_masses": {"300 K": [1.7, 1.8, 2.0, 3.0], "600 K": [2.5, 2.5, 2.6, 3.0], "900 K": [2.8, 2.8, 2.8, 2.9]}, "highest_power_factor_over_relaxation_time_1e10_W_per_m_K2_s": {"300 K": 18, "600 K": 52, "900 K": 77}, "doping_at_that_power_factor_per_cm3": {"300 K": 9e+20, "600 K": 1e+21, "900 K": 1e+21}, "seebeck_coefficient_at_that_power_factor_microvolt_per_K": {"300 K": 90, "600 K": 148, "900 K": 190}, "with_a_coefficient_of_at_least_100_microvolt_per_K": {"highest_power_factor_over_relaxation_time_1e10_W_per_m_K2_s": {"300 K": 18}, "doping_at_that_power_factor_per_cm3": {"300 K": 7e+20}, "seebeck_coefficient_at_that_power_factor_microvolt_per_K": {"300 K": 100}}, "gap_of_these_bands_eV": 2.13}, "structure": {"cell": {"a": 5.634, "c": 11.119}, "sites": [["Cd", "2a", 0, 0, 0], ["Cd", "4d", 0, 0.5, 0.25], ["Be", "2b", 0, 0, 0.5], ["S", "8i", 0.2186, 0.2186, 0.3887]], "relaxed_in": "r²SCAN", "starting_structure": "a calculated one from the Alexandria database"}, "ground_state": {"method": "r²SCAN", "program": "dft", "energy_above_hull_meV_per_atom": 32, "magnetic_order": "none"}, "notes_on_the_results": {"notes": ["The bands have a gap of 2.13 eV, against a gap of 2.15 eV without spin–orbit coupling.", "Within 0.3 eV of their top, the valence bands have maxima at Γ (one valley), at Γ (one valley, 0.03 eV lower) and at Γ (one valley, 0.14 eV lower).", "The highest power factor is sought among the dopings of 10¹⁷ to 10²¹ per cm³ that give the coefficient the carriers' own sign, and leave the Fermi level within 0.5 eV of the gap. At 600 and 900 K it is still rising at one of those limits. At 300 K its coefficient is under 100 μV/K in size, so the carriers' own conduction of heat would leave a poor thermoelectric."]}, "run_times": {"this_property": ["r²SCAN+SOC single point with band energies, 3 runs (8 atoms, 75 k-points): from 12 s (bands at 30 k-points) to 17 s (bands at 84 k-points) on 16 vCPUs (AMD EPYC), summing to 44 s.", "BoltzTraP2, band interpolation and Boltzmann transport (8 atoms, 12 bands, 156 irreducible k-points): 6 s on 4 vCPUs (AMD EPYC).", "BoltzTraP2, band interpolation and search for valleys (8 atoms, 12 bands, 156 irreducible k-points): 4 s on 4 vCPUs (AMD EPYC).", "Together these used 12 vCPU-minutes."]}}